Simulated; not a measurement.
{"formula": "Mg(H2PO2)2·6H2O", "space_group": "P4_2/nmc", "property": "band gap under pressure", "method": {"name": "r²SCAN+rVV10, from cells of slightly less and more volume with the shape and atoms relaxed, at 0 K", "program": "dft", "known_error": "In our tests of r²SCAN on nine mostly stiff crystals without moments, the gap's dE/d ln V was on average 1.0 eV from the measured one and its dE/dP 7 meV per GPa, though a soft crystal's error per GPa can be many times that."}, "notes": ["Its molecules, chains or layers are only weakly bound to one another, so the modulus, and any slope per GPa, is rough.", "The remaining notes are on the crystal's structure and ground state.", "In a crystal of molecules, the gap in r²SCAN+rVV10 was typically 35 to 45% narrower than by G₀W₀ in our tests."], "caution": "Some of these results are doubtful; see the notes after them.", "values": {"gap_slope_with_pressure_meV_per_GPa": 34.3, "gap_slope_with_log_volume_eV": -1.02, "least_direct_gap_slope_with_log_volume_eV": -2.16, "hydrostatic_bulk_modulus_GPa": 29.6}, "structure": {"origin_choice": 2, "cell": {"a": 7.128, "c": 10.392}, "sites": [["Mg", "2a", 0.75, 0.25, 0.75], ["H", "8g", 0.25, 0.0942, 0.5767], ["H", "8g", 0.25, 0.6373, 0], ["H", "16h", 0.064, 0.0439, 0.8069], ["P", "4d", 0.25, 0.25, 0.4938], ["O", "4c", 0.75, 0.25, 0.5542], ["O", "8f", 0.0456, 0.9544, 0.25], ["O", "8g", 0.25, 0.0695, 0.9155]], "relaxed_in": "r²SCAN+rVV10", "starting_structure": "a measured one from the Crystallography Open Database"}, "ground_state": {"method": "r²SCAN+rVV10", "program": "dft", "energy_above_hull_meV_per_atom": 34, "band_gap_eV": 6.08, "magnetic_order": "none"}, "notes_on_the_results": {"notes": ["With 2% less and more volume (steps of 0.02 in ln V), and the shape and atoms relaxed, the pressure changes by +0.63 and −0.56 GPa, which is a bulk modulus of 29.6 GPa. Each 1% of volume changes a by 0.36% and c by 0.27%.", "The r²SCAN+rVV10 gap changes by +18 meV when squeezed and by −23 meV when stretched, so dE/d ln V is −1.02 eV and dE/dP is 34.3 meV per GPa.", "The least direct gap changes by +41 meV when squeezed and by −45 meV when stretched, so its dE/d ln V is −2.16 eV and its dE/dP is 72.9 meV per GPa.", "Its elastic constants didn't settle whether the structure is mechanically stable, and these results are for it with its symmetry kept."]}, "run_times": {"this_property": ["r²SCAN+rVV10 relaxation in a fixed cell, 5 runs (58 atoms, 72 k-points): from 17 s (1 step) to 40 s (5 steps) on 16 vCPUs (Intel Xeon), summing to 2.2 min.", "r²SCAN+rVV10 single point with band energies, 3 runs (58 atoms, 36 k-points, bands at 21 k-points): 6 to 18 s each on 16 vCPUs, summing to 30 s.", "Together these used 43 vCPU-minutes."]}}